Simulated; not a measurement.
{"formula": "Ca3La3Ni4", "space_group": "Amm2", "property": "relaxed structure and formation energy", "method": {"name": "r²SCAN", "program": "dft", "known_error": "On alloys and other crystals with few anions or none in our tests, it missed measured formation enthalpies by 0.05 eV per atom and volumes by 1.5% on average. Its competing phases and elements may have used any of our builds. Put on one zero, their energies agreed within 0.13 meV per atom in nine of ten, but about one magnetic run in fifty ended in another state."}, "notes": ["The hull is built from a list of measured and predicted phases of these elements, in the same method. Most of those were relaxed by a learned potential and then loosely by DFT, which in a few left the potential's cell as it was.", "In our tests the cohesive energies of 22 transition metals missed by 0.4 eV per atom on average, and a compound carries its elements' errors in proportion.", "The states at the Fermi level are averaged over about 0.1 eV.", "A label such as Ca1 counts that element's sites, in the structure's order.", "The formation energy is relative to fcc Ca, double hcp La and ferromagnetic fcc Ni.", "Our list of phases has no other structure of this formula, so none was compared."], "values": {"formation_energy_eV_per_atom": -0.11, "energy_above_hull_meV_per_atom": 79, "cohesive_energy_eV_per_atom": 3.78, "band_gap_eV": 0.0, "states_at_fermi_level_per_eV_per_atom": 0.74, "unenhanced_sommerfeld_coefficient_mJ_per_K2_per_mol_of_atoms": 1.74, "density_g_per_cm3": 5.14, "volume_Å3_per_atom": 24.93, "magnetic_order": "none", "dimensions_of_bonding": 3, "is_polar": true, "nearest_neighbours_Å": {"Ni–Ni": 2.45, "La–Ni": 2.92, "Ca–Ni": 3.09}, "neighbours": {"Ca1": "6 Ni (4 at 3.09 and 2 at 3.32 Å) and 4 Ca at 3.47 Å", "Ca2": "4 Ni (1 at 3.12, 2 at 3.14 and 1 at 3.23 Å), 2 Ca at 3.47 Å and 6 La (2 at 3.58, 2 at 3.60 and 2 at 3.61 Å)", "La1": "6 Ni (4 at 2.92 and 2 at 3.31 Å), 5 Ca (4 at 3.58 and 1 at 3.65 Å) and 4 La (2 at 4.01 and 2 at 4.10 Å)", "La2": "6 Ni (2 at 2.95, 2 at 3.00 and 2 at 3.14 Å), 4 La (1 at 3.56, 1 at 4.01 and 2 at 4.10 Å) and 4 Ca (2 at 3.60 and 2 at 3.61 Å) [2 more Ca at 4.06 to 4.17 Å]", "Ni1 and Ni3": "1 Ni at 2.45 Å, 4 La at 2.92 to 3.14 Å and 4 Ca at 3.09 to 3.32 Å", "Ni2": "1 Ni at 2.45 Å, 6 La (4 at 3.00 and 2 at 3.31 Å) and 2 Ca at 3.14 Å"}, "lowest_mixture_of_other_formulas": [{"formula": "LaNi", "space_group": "Cmcm", "share_of_atoms": 0.444, "formation_energy_eV_per_atom": -0.264, "structure_is_from": "the Materials Project"}, {"formula": "Ca", "share_of_atoms": 0.3}, {"formula": "La7Ni16", "space_group": "I-42m", "share_of_atoms": 0.256, "formation_energy_eV_per_atom": -0.278, "structure_is_from": "the Materials Project"}], "energy_above_that_mixture_meV_per_atom": 79}, "structure": {"cell": {"a": 4.097, "b": 10.763, "c": 11.307}, "sites": [["Ca", "2a", 0, 0, 0], ["Ca", "4e", 0.5, 0.2454, 0.0831], ["La", "2a", 0, 0, 0.6774], ["La", "4d", 0, 0.1655, 0.3338], ["Ni", "2b", 0.5, 0, 0.2306], ["Ni", "2b", 0.5, 0, 0.4475], ["Ni", "4e", 0.5, 0.1137, 0.8263]], "relaxed_in": "r²SCAN", "before_relaxation": {"source": "a guess, made by putting other elements into a known structure and scaling its cell", "space_group": "Amm2", "cell": {"a": 4.038, "b": 11.046, "c": 11.254}, "sites": [["Ca", "2a", 0, 0, 0], ["Ca", "4e", 0.5, 0.2439, 0.0875], ["La", "2a", 0, 0, 0.6838], ["La", "4d", 0, 0.1595, 0.339], ["Ni", "2b", 0.5, 0, 0.2068], ["Ni", "2b", 0.5, 0, 0.4811], ["Ni", "4e", 0.5, 0.1393, 0.8341]]}}, "notes_on_the_results": {"notes": ["DFT reaches this structure both by itself and after a learned potential has taken the relaxation's first steps. No distortion of lower symmetry was looked for, except any that an order of spins or orbitals brings, so the crystal may be unstable against one.", "No lower state came from starting with parallel spins."]}, "run_times": {"relaxation_and_ground_state": ["The learned potential PET-OMat, first guess at the structure, which DFT may not use (10 atoms): 9 s on 4 vCPUs (AMD EPYC).", "r²SCAN single point, 6 runs (10 atoms): from 19 s (168 k-points, light settings) to 77 s (168 k-points, spin-polarised, light settings) on 4 vCPUs (AMD EPYC), summing to 4.9 min.", "r²SCAN relaxation (10 atoms, 168 k-points, 6 steps): 22 s on 16 vCPUs (AMD EPYC).", "r²SCAN relaxation (10 atoms, 64 k-points, 7 steps): 35 s on 4 vCPUs (AMD EPYC).", "r²SCAN single point with band energies (10 atoms, 180 k-points, bands at 156 k-points): 19 s on 16 vCPUs (AMD EPYC).", "Together these used 33 vCPU-minutes."]}}